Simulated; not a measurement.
{"formula": "Sr2NiCu3As4", "space_group": "P-4m2", "property": "plasma frequency and Fermi velocity", "method": {"name": "r²SCAN", "program": "The DFT code and BoltzTraP2 26.3.1", "known_error": "In our tests on 28 metals, its plasma frequencies missed the measured ones by 13% in the median and were mostly too high, most of all in the magnets Fe and FeSn, at 1.7 and 2.6 times the measured."}, "notes": ["BoltzTraP2 interpolated the bands from 1771 irreducible k-points. The sums over the Fermi surface are at 300 K, without spin–orbit coupling. The plasma frequency is Drude's, unscreened. All electrons are taken to have one mean free path λ, which isn't calculated. Correlations that make electrons heavier are left out."], "structure": {"cell": {"a": 4.306, "c": 9.853}, "sites": [["Sr", "2g", 0, 0.5, 0.2457], ["Ni", "1a", 0, 0, 0], ["Cu", "1b", 0.5, 0.5, 0], ["Cu", "2g", 0, 0.5, 0.6255], ["As", "1c", 0.5, 0.5, 0.5], ["As", "1d", 0, 0, 0.5], ["As", "2g", 0, 0.5, 0.8759]], "relaxed_in": "r²SCAN", "starting_structure": "a calculated one from the Alexandria database"}, "values": {"plasma_frequency_eV": 4.43, "rms_fermi_velocity_1e5_m_per_s": 5.43, "resistivity_times_mean_free_path_1e-16_ohm_m2": 15.3, "lowest_plasma_frequency_eV": 2.63, "highest_plasma_frequency_eV": 5.1, "resistivity_times_mean_free_path_along_best_axis_1e-16_ohm_m2": 12.0, "resistivity_times_mean_free_path_along_worst_axis_1e-16_ohm_m2": 33.8}, "ground_state": {"method": "r²SCAN", "program": "dft", "energy_above_hull_meV_per_atom": 50, "magnetic_order": "none"}, "notes_on_the_results": {"notes": ["The plasma frequency is 5.10 eV in the ab plane and 2.63 along c, with a root mean square of 4.43. On their own k-mesh, these sums have 0.47 states per eV and atom at the Fermi level.", "The resistivity times λ is 12.0 × 10⁻¹⁶ Ω m² in the ab plane and 33.8 along c, with a harmonic mean of 15.3."]}, "run_times": {"this_property": ["r²SCAN single point with band energies (10 atoms, 256 k-points, bands at 50 k-points): 33 s on 4 vCPUs (AMD EPYC).", "r²SCAN single point with band energies, 9 runs (10 atoms, 256 k-points): from 9 s (bands at 126 k-points) to 41 s (bands at 886 k-points) on 16 vCPUs (AMD EPYC), summing to 4.2 min.", "BoltzTraP2, band interpolation and Boltzmann transport, 5 runs (10 atoms, 6 bands): from 5 s (288 irreducible k-points) to 24 s (1,771 irreducible k-points) on 4 vCPUs (AMD EPYC), summing to 50 s.", "Together these used 73 vCPU-minutes."]}}